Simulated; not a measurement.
{"formula": "In2I2Br", "space_group": "P1", "property": "Bader charges", "method": {"name": "r²SCAN+rVV10, with Bader's analysis of the density", "program": "our DFT code", "known_error": "In our tests on over 100 crystals, our DFT code's and VASP's mean charges of an element differed by 0.01 e in the median, and by about 0.3 e at most, in perchlorates, where our DFT code's match a calculation with all the electrons."}, "notes": ["Sites are numbered by element in the order of the structure's list, and are given only where an element's atoms differ by 0.05 e or more.", "A Bader charge is not an oxidation state: in a salt it's usually smaller, and in an alloy it also counts how the atoms share the space.", "Our own script averages the atoms' charges, and gives any maximum of the density on a bond between two like atoms of a non-metal or metalloid to those atoms.", "The values leave out spin–orbit coupling.", "The remaining notes are on the crystal's structure and ground state.", "The gap of a halide in r²SCAN+rVV10 is typically 25 to 35% too narrow, by our tests."], "caution": "The crystal's structure or ground state is in some doubt; see the notes after the results.", "values": {"mean_charges_e": {"In": 0.82, "I": -0.52, "Br": -0.59}, "charges_of_unlike_sites_e": {"In1": 1.28, "In2": 0.69, "In3": 0.67, "In4": 0.64, "I1": -0.59, "I2": -0.45, "I3": -0.6, "I4": -0.45}, "mean_basin_volumes_Å3": {"In": 30.0, "I": 49.6, "Br": 38.7}}, "structure": {"cell": {"a": 4.828, "b": 8.932, "c": 9.632, "alpha": 94.69, "beta": 104.11, "gamma": 90.12}, "sites": [["In", "1a", 0, 0, 0], ["In", "1a", 0.0129, 0.9259, 0.5802], ["In", "1a", 0.6052, 0.4485, 0.7487], ["In", "1a", 0.8634, 0.5137, 0.2717], ["I", "1a", -0.0025, 0.3075, 0.5389], ["I", "1a", 0.2711, 0.2766, 0.0731], ["I", "1a", 0.4585, 0.6746, 0.4751], ["I", "1a", 0.7656, 0.9172, 0.2134], ["Br", "1a", 0.1557, 0.7553, 0.8867], ["Br", "1a", 0.6029, 0.0714, 0.7826]], "relaxed_in": "r²SCAN+rVV10", "starting_structure": "a calculated one from the Alexandria database"}, "ground_state": {"method": "r²SCAN+rVV10", "program": "our DFT code", "energy_above_hull_meV_per_atom": 73, "magnetic_order": "none"}, "notes_on_the_results": {"notes": ["The remaining notes are on the crystal's structure and ground state.", "The crystal's relaxation moved far from the starting structure.", "Started from a learned potential's guess instead, DFT relaxes the crystal into another form, with space group Cm and 37.43 Å³ per atom, which is 8 meV per atom lower, and which the energy above the hull doesn't count."]}, "run_times": {"this_property": ["Our DFT code, r²SCAN+rVV10 single point with Bader charges (10 atoms, 120 k-points): 33 s on 16 vCPUs (Intel Xeon)."]}}